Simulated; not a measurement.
{"formula": "YGaSi", "space_group": "P6_3/mmc", "property": "orbital make-up of the electronic states", "method": {"name": "r²SCAN, with Löwdin's projections of the states", "program": "our DFT code", "known_error": "In our tests on 61 crystals, our DFT code and VASP agreed within 0.05 eV on a centre and 1 point on a share nine times in ten, but another choice of orbitals often changes a share by 10 to 60% of itself, and typically moves a centre by 0.1 eV, or by 0.3 for an early metal's d and 0.7 for a metal's p."}, "notes": ["Our DFT code projects the states on free atoms' orbitals, made orthogonal by Löwdin's method, and our own script averages over energy, so counts and shares are approximate.", "A shell's centre is the mean energy of the middle 80% of its filled states, over all its element's atoms, and its marks are the means around their 10% and 90% points. Its count includes its share of the bonds, so a formally empty shell has one too.", "Energies are from the Fermi level, and states are counted down to −17 eV. A shell may have gaps between its marks, so its centre is a mean and needn't be a level. Weight in a distant band can pull a mark far out, and the centre too.", "Densities of states are of both spins, and are converged to about 5%, except beside narrow peaks and in dips. Those at the Fermi level are averaged over about 0.1 eV, so beside a steep edge they take in its tail.", "The rest of the states lies in shells that aren't named, such as most elements' outer s, or in no orbital, as between the atoms. Most metals' empty p shells aren't projected on, so their neighbours' counts and shares take in part of that weight.", "The d shell of Y is wide enough to take in part of the neighbours' states, so its weight in the filled states and at the Fermi level can be too high."], "values": {"filled_shells": {"Y 4d": {"electrons_per_atom": 2.3, "centre_eV": -2.69, "lower_mark_eV": -8.2, "upper_mark_eV": -0.5}, "Ga 4s": {"electrons_per_atom": 0.9, "centre_eV": -8.54, "lower_mark_eV": -11.2, "upper_mark_eV": -4.4}, "Ga 4p": {"electrons_per_atom": 2.3, "centre_eV": -4.23, "lower_mark_eV": -9.4, "upper_mark_eV": -1.4}, "Si 3p": {"electrons_per_atom": 2.9, "centre_eV": -4.06, "lower_mark_eV": -8.0, "upper_mark_eV": -1.9}}, "states_at_the_fermi_level_per_eV_per_atom": 0.19, "mean_states_per_eV_per_atom_in_ranges_from_the_fermi_level": {"−1.5 to 0 eV": 0.29, "−0.3 to 0 eV": 0.22, "0 to 0.3 eV": 0.18, "0 to 1.5 eV": 0.46}, "shares_at_the_fermi_level_percent": {"Y 4d": 45, "Ga 4p": 17, "Si 3p": 13, "Ga 4s": 8, "the rest": 16}, "states_at_the_fermi_level_per_eV_per_atom_of_its_element": {"Y 4d": 0.26, "Ga 4s": 0.048, "Ga 4p": 0.1, "Si 3p": 0.074}}, "structure": {"cell": {"a": 4.094, "c": 16.197}, "sites": [["Y", "2a", 0, 0, 0], ["Y", "2b", 0, 0, 0.25], ["Ga", "4f", "1/3", "2/3", 0.1275], ["Si", "4f", "1/3", "2/3", 0.6228]], "relaxed_in": "r²SCAN", "starting_structure": "a calculated one from the Alexandria database"}, "ground_state": {"method": "r²SCAN", "program": "our DFT code", "energy_above_hull_meV_per_atom": 29, "magnetic_order": "none"}, "notes_on_the_results": {"notes": ["Within 1.5 eV of the Fermi level the density of states, per eV and atom and averaged over about 0.1 eV, is highest (0.68) at +0.65 eV. Within 1.5 eV of the Fermi level it is lowest (0.14) at +0.05 eV.", "The remaining notes are on the crystal's structure and ground state.", "The crystal lies 29 meV per atom above another structure of this formula, one from Alexandria in space group Imma."]}, "run_times": {"this_property": ["Our DFT code, r²SCAN single point with density of states (12 atoms, 300 k-points, 1,444-point k-mesh for the density of states): 13 s on 16 vCPUs (AMD EPYC)."]}}